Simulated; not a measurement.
{"formula": "PdAgSn2", "space_group": "P-3m1", "property": "relaxed structure and formation energy", "method": {"name": "r²SCAN", "program": "dft", "known_error": "On alloys and other crystals with few anions or none in our tests, it missed measured formation enthalpies by 0.05 eV per atom and volumes by 1.5% on average. Its competing phases and elements may have used any of our builds. Put on one zero, their energies agreed within 0.13 meV per atom in nine of ten, but about one magnetic run in fifty ended in another state."}, "notes": ["A learned potential took the relaxation's first steps, and DFT finished it. No distortion of lower symmetry was looked for, except any that an order of spins or orbitals brings, so the crystal may be unstable against one.", "The values with spin–orbit coupling rest on a further run, with no atom moved. All the others leave it out.", "The hull is built from a list of measured and predicted phases of these elements, in the same method. Most of those were relaxed by a learned potential and then loosely by DFT, which in a few left the potential's cell as it was.", "In our tests the cohesive energies of 22 transition metals missed by 0.4 eV per atom on average, and a compound carries its elements' errors in proportion.", "The states at the Fermi level are averaged over about 0.1 eV.", "The formation energy is relative to fcc Pd (ferromagnetic in r²SCAN, unlike the real metal; the moments lower that metal by about 10 meV per Pd atom), fcc Ag and grey Sn.", "Our list of phases has no other structure of this formula, so none was compared.", "r²SCAN puts grey tin, the reference for Sn, about 0.1 eV per atom too far below white tin, the metal (against the real difference in Mehl et al., arXiv:2010.07168). So a metal's formation energy can be about 0.1 eV too high for each Sn atom, as our fit to measured intermetallics also finds, with a wide scatter. That changes its energy above the hull only where elemental Sn is a competing phase."], "values": {"formation_energy_eV_per_atom": -0.208, "energy_above_hull_meV_per_atom": 45, "cohesive_energy_eV_per_atom": 3.58, "band_gap_eV": 0.0, "states_at_fermi_level_per_eV_per_atom": 0.34, "unenhanced_sommerfeld_coefficient_mJ_per_K2_per_mol_of_atoms": 0.81, "density_g_per_cm3": 8.7, "volume_Å3_per_atom": 21.54, "magnetic_order": "none", "formation_energy_with_spin_orbit_eV_per_atom": -0.204, "band_gap_with_spin_orbit_eV": 0.0, "states_at_fermi_level_with_spin_orbit_per_eV_per_atom": 0.35, "dimensions_of_bonding": 3, "is_polar": false, "nearest_neighbours_Å": {"Pd–Sn": 2.73, "Pd–Ag": 2.82}, "neighbours": {"Pd": "6 Sn at 2.73 Å and 2 Ag at 2.82 Å", "Ag": "2 Pd at 2.82 Å and 6 Sn at 2.89 Å", "Sn": "3 Pd at 2.73 Å and 3 Ag at 2.89 Å"}, "shortest_distances_of_other_pairs_Å": {"Sn–Sn": 3.49}, "lowest_mixture_of_other_formulas": [{"formula": "PdSn2", "space_group": "Fm-3m", "share_of_atoms": 0.75, "formation_energy_eV_per_atom": -0.338, "structure_is_by_analogy": true}, {"formula": "Ag", "share_of_atoms": 0.25}], "energy_above_that_mixture_meV_per_atom": 45}, "structure": {"cell": {"a": 4.203, "c": 5.634}, "sites": [["Pd", "1a", 0, 0, 0], ["Ag", "1b", 0, 0, 0.5], ["Sn", "2d", "1/3", "2/3", 0.2228]], "relaxed_in": "r²SCAN", "before_relaxation": {"source": "a guess, made by putting other elements into another crystal's structure, and relaxing or resizing it with learned potentials", "space_group": "P-3m1", "cell": {"a": 4.208, "c": 5.663}, "sites": [["Pd", "1a", 0, 0, 0], ["Ag", "1b", 0, 0, 0.5], ["Sn", "2d", "1/3", "2/3", 0.2205]]}}, "notes_on_the_results": {"notes": ["The PdSn₂ in the mixture lies 7 meV per atom below a measured form, which is in space group I4_1/acd (COD 1536200).", "The relaxed crystal is itself among the listed phases, one built by analogy with a form of PdAuSn₂.", "No lower state came from starting with parallel or opposed spins."]}, "run_times": {"relaxation_and_ground_state": ["The learned potential PET-MAD, first guess at the structure, which DFT may not use (4 atoms): 16 s on 4 vCPUs (AMD EPYC).", "r²SCAN single point, 8 runs: from 6 s (4 atoms, 108 k-points, spin-polarised) to 16 s (8 atoms, 243 k-points, spin-polarised, light settings) on 4 vCPUs (AMD EPYC), summing to 73 s.", "r²SCAN single point, 2 runs (8 atoms, 288 k-points, spin-polarised, light settings): 9 to 12 s each on 16 vCPUs (AMD EPYC).", "r²SCAN relaxation (4 atoms, 525 k-points, 6 steps): 14 s on 4 vCPUs (AMD EPYC).", "r²SCAN relaxation (4 atoms, 2,916 k-points, 5 steps): 13 s on 16 vCPUs (AMD EPYC).", "r²SCAN single point with band energies (4 atoms, 700 k-points, bands at 304 k-points): 19 s on 4 vCPUs (AMD EPYC).", "r²SCAN single point with density of states (4 atoms, 1,920 k-points): 22 s on 4 vCPUs (AMD EPYC).", "r²SCAN+SOC single point with density of states (4 atoms, 1,920 k-points): 22 s on 16 vCPUs (AMD EPYC).", "Together these used 25 vCPU-minutes."]}}